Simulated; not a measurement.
{"formula": "TlAcGeS4", "space_group": "P2_1/m", "property": "band gap", "method": {"name": "HSE06, without phonons or spin–orbit coupling, but for the values that name the coupling", "program": "dft", "known_error": "In our tests on 150 semiconductors to which it gave 1 to 4 eV, HSE06 missed the measured gap by 0.3 eV on average, and was up to about 1 eV too narrow in ionic ones."}, "notes": ["The change that spin–orbit coupling makes to the gap is from HSE06 made self-consistent with it.", "In our tests on 16 gaps under 4 eV, HSE06 with the coupling was 0.2 eV narrower than measured on average, and it can be 1 eV narrower in an ionic crystal.", "Coordinates of k are in the reciprocal axes of the conventional cell."], "values": {"band_gap_eV": 2.95, "gap_type": "indirect", "valence_top_at": "zone-boundary point k = (0, 0, 0.5)", "conduction_bottom_at": "zone-boundary point k = (0.5, 0, −0.5)", "least_direct_gap_eV": 3.04, "least_direct_gap_at": "zone-boundary point k = (0.5, 0, −0.5)", "band_gap_with_spin_orbit_eV": 2.86, "least_direct_gap_with_spin_orbit_eV": 2.97}, "structure": {"cell": {"a": 6.828, "b": 6.67, "c": 8.609, "beta": 107.24}, "sites": [["Tl", "2e", 0.2291, 0.25, 0.4321], ["Ac", "2e", 0.2598, 0.25, 0.942], ["Ge", "2e", 0.7079, 0.25, 0.8], ["S", "2e", 0.8868, 0.25, 0.0649], ["S", "2e", 0.9036, 0.25, 0.6403], ["S", "4f", 0.5032, 0.0083, 0.2383]], "relaxed_in": "r²SCAN+rVV10", "starting_structure": "a calculated one from the Alexandria database"}, "ground_state": {"method": "r²SCAN+rVV10", "program": "dft", "energy_above_hull_meV_per_atom": 0, "band_gap_eV": 2.38, "band_gap_with_spin_orbit_eV": 2.3, "magnetic_order": "none"}, "run_times": {"this_property": ["HSE06 single point with band energies (14 atoms, 24 k-points, bands at 6 k-points): 35 s on 32 vCPUs (Intel Xeon).", "HSE06 single point with band energies (14 atoms, 12 k-points, bands at 2 k-points): 26 s on 16 vCPUs (Intel Xeon).", "HSE06+SOC single point with band energies (14 atoms, 12 k-points, bands at 2 k-points): 10 min on 32 vCPUs (Intel Xeon).", "Together these used 5.7 vCPU-hours."]}}